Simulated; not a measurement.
{"formula": "Ca2HfZrN4", "space_group": "P2/m", "property": "relaxed structure and formation energy", "method": {"name": "r²SCAN", "program": "dft", "known_error": "On compounds other than oxides and halides in our tests, it missed measured formation enthalpies by 0.06 eV per atom and volumes by 1.6% on average. Its competing phases and elements may have used one too. Put on one zero, their energies agreed within 0.13 meV per atom in nine of ten, but about one magnetic run in fifty ended in another state."}, "notes": ["A learned potential took the relaxation's first steps, and DFT finished it. No distortion of lower symmetry was looked for, except any that an order of spins or orbitals brings, so the crystal may be unstable against one.", "The values with spin–orbit coupling rest on a further run, with no atom moved. All the others leave it out.", "The hull is built from a list of measured and predicted phases of these elements, in the same method. Most of those were relaxed by a learned potential and then loosely by DFT, which in a few left the potential's cell as it was.", "In our tests the cohesive energies of 22 transition metals missed by 0.4 eV per atom on average, and a compound carries its elements' errors in proportion.", "A label such as Ca1 counts that element's sites, in the structure's order.", "Through its 6 N, Ca1 shares edges with 6 Ca, 4 Hf and 2 Zr, and corners with 6 Zr. Through its 6 N, Ca2 shares edges with 6 Ca, 2 Hf and 4 Zr, and corners with 6 Hf. Through its 6 N, Hf shares edges with 6 Ca, 2 Hf and 4 Zr, and corners with 6 Ca. Through its 6 N, Zr shares edges with 6 Ca, 4 Hf and 2 Zr, and corners with 6 Ca.", "The formation energy is relative to fcc Ca, hcp Hf, ω-Zr (lower in r²SCAN than its usual form) and N₂ molecules.", "Our list of phases has no other structure of this formula, so none was compared."], "values": {"formation_energy_eV_per_atom": -1.792, "energy_above_hull_meV_per_atom": 1, "cohesive_energy_eV_per_atom": 6.21, "band_gap_eV": 0.83, "gap_is_direct": true, "least_direct_gap_eV": 0.83, "density_g_per_cm3": 6.42, "volume_Å3_per_atom": 13.13, "magnetic_order": "none", "formation_energy_with_spin_orbit_eV_per_atom": -1.791, "band_gap_with_spin_orbit_eV": 0.8, "least_direct_gap_with_spin_orbit_eV": 0.81, "dimensions_of_bonding": 3, "is_polar": false, "nearest_neighbours_Å": {"Hf–N": 2.24, "Zr–N": 2.25, "Ca–N": 2.48}, "neighbours": {"Ca1": "6 N at 2.48 Å [CaN₆ octahedron, angles 83 to 97°]", "Ca2": "6 N at 2.49 Å [CaN₆ octahedron, angles 83 to 97°]", "Hf": "6 N at 2.24 Å, 2 Hf at 3.29 Å and 4 Zr at 3.29 Å [HfN₆ octahedron, angles 85 to 95°]", "Zr": "6 N (4 at 2.25 and 2 at 2.26 Å), 2 Zr at 3.29 Å and 4 Hf at 3.29 Å [ZrN₆ octahedron, angles 85 to 95°]", "N1": "2 Hf at 2.24 Å, 1 Zr at 2.26 Å and 3 Ca (1 at 2.48 and 2 at 2.49 Å)", "N2": "1 Hf at 2.24 Å, 2 Zr at 2.25 Å and 3 Ca (2 at 2.48 and 1 at 2.49 Å)"}, "shortest_distances_of_other_pairs_Å": {"Ca–Ca": 3.29, "Ca–Hf": 3.38, "Ca–Zr": 3.38}, "lowest_mixture_of_other_formulas": [{"formula": "CaHfN2", "space_group": "R-3m", "share_of_atoms": 0.5, "formation_energy_eV_per_atom": -1.818, "structure_is_from": "the Materials Project"}, {"formula": "CaZrN2", "space_group": "R-3m", "share_of_atoms": 0.5, "formation_energy_eV_per_atom": -1.767, "structure_is_from": "the Materials Project"}], "energy_above_that_mixture_meV_per_atom": 1}, "structure": {"cell": {"a": 5.706, "b": 3.294, "c": 5.904, "beta": 108.8}, "sites": [["Ca", "1a", 0, 0, 0], ["Ca", "1e", 0.5, 0.5, 0], ["Hf", "1f", 0, 0.5, 0.5], ["Zr", "1g", 0.5, 0, 0.5], ["N", "2m", 0.236, 0, 0.7137], ["N", "2n", 0.26, 0.5, 0.2859]], "relaxed_in": "r²SCAN", "before_relaxation": {"source": "a calculated one from the Alexandria database", "space_group": "P2/m", "cell": {"a": 5.734, "b": 3.311, "c": 5.934, "beta": 108.78}, "sites": [["Ca", "1a", 0, 0, 0], ["Ca", "1e", 0.5, 0.5, 0], ["Hf", "1f", 0, 0.5, 0.5], ["Zr", "1g", 0.5, 0, 0.5], ["N", "2m", 0.2349, 0, 0.7137], ["N", "2n", 0.2587, 0.5, 0.285]]}}, "notes_on_the_results": {"notes": ["The relaxed crystal is itself among the listed phases, one from Alexandria.", "No moments survive from a start with parallel spins.", "The band gap is direct, at Γ. The conduction bands are as low at the zone-boundary point k = (0.5, 0.5, −0.5), to within 0.01 eV. Here k is in the reciprocal axes of the conventional cell.", "At its size, the gap in r²SCAN is typically 20 to 40% too narrow, by our tests, and can be under half the real one."]}, "run_times": {"relaxation_and_ground_state": ["The learned potential PET-MAD, first guess at the structure, which DFT may not use (8 atoms): 12 s on 4 vCPUs (AMD EPYC).", "r²SCAN single point, 4 runs (8 atoms): from 11 s to 14 s (both of those: 384 k-points) on 4 vCPUs (AMD EPYC), summing to 50 s.", "r²SCAN relaxation (8 atoms, 168 k-points, 5 steps): 18 s on 4 vCPUs (AMD EPYC).", "r²SCAN single point with band energies (8 atoms, 240 k-points, bands at 324 k-points): 8 s on 16 vCPUs (AMD EPYC).", "r²SCAN single point with band energies (8 atoms, 240 k-points, bands at 25 k-points): 16 s on 4 vCPUs (AMD EPYC).", "r²SCAN+SOC single point with band energies (8 atoms, 120 k-points, bands at 13 k-points): 8 s on 16 vCPUs (AMD EPYC).", "Together these used 11 vCPU-minutes."]}}